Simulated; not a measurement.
{"formula": "Ta2O5", "space_group": "Pbam", "property": "Seebeck coefficient against doping and temperature", "of": {"carriers": "holes"}, "method": {"name": "Boltzmann equation at a constant relaxation time, on r²SCAN's bands with spin–orbit coupling", "program": "The DFT code and BoltzTraP2 26.3.1", "known_error": "In our only tests with gaps over 1 eV in r²SCAN, on three oxides and TiCoSb, whose gaps reach 2.2 eV, it fell short of all 14 measured coefficients, typically by a third. Our checks add no k-points between the lines that a note describes, so a value can occasionally be off by several times what they show, above all where many bands cross near an edge, as in a supercell."}, "notes": ["Each mass is that of one parabolic band with as many holes and the same conductivity or Seebeck coefficient.", "While one sign of carrier conducts, the coefficient depends on how the relaxation time changes with energy, and not on its length. The second set of values has scattering in proportion to the density of states, which in doped crystals missed measurements by more, nearly always falling short, and sometimes had the wrong sign.", "Doping only moves the Fermi level in the static crystal's bands, which is crude at 10²¹ per cm³. Phonon drag and polarons are left out, and whether the crystal can be so doped or so heated isn't calculated.", "The remaining notes are on the crystal's structure and ground state.", "In a wide-gap oxide of Ti, V, Nb, Ta, Mo or W, the gap in r²SCAN is typically 0 to 15% below the measured edge of absorption, by our tests."], "caution": "Some of these results are doubtful; see the notes after them.", "values": {"net_doping_per_cm3": [1e+18, 1e+19, 1e+20, 1e+21], "seebeck_coefficient_microvolt_per_K": {"300 K": [724, 526, 329, 146], "600 K": [797, 599, 401, 206], "900 K": [830, 632, 433, 235]}, "seebeck_coefficient_with_scattering_by_density_of_states_microvolt_per_K": {"300 K": [680, 482, 287, 122], "600 K": [803, 605, 408, 227], "900 K": [854, 656, 458, 264]}, "seebeck_coefficient_by_axis_microvolt_per_K": {"a": {"300 K": [700, 502, 304, 107], "600 K": [746, 548, 349, 147], "900 K": [791, 592, 394, 200]}, "b": {"300 K": [694, 496, 298, 103], "600 K": [738, 539, 340, 137], "900 K": [765, 566, 368, 166]}, "c": {"300 K": [745, 546, 350, 169], "600 K": [821, 622, 424, 228], "900 K": [847, 648, 450, 250]}}, "conductivity_over_relaxation_time_1e18_per_ohm_m_s": {"300 K": [0.005, 0.05, 0.49, 4.4], "600 K": [0.0041, 0.041, 0.41, 3.9], "900 K": [0.0038, 0.038, 0.38, 3.7]}, "conductivity_over_relaxation_time_by_axis_1e18_per_ohm_m_s": {"a": {"300 K": [0.0011, 0.011, 0.1, 0.83], "600 K": [0.00064, 0.0064, 0.063, 0.53], "900 K": [0.00047, 0.0047, 0.047, 0.41]}, "b": {"300 K": [0.0051, 0.051, 0.5, 3.9], "600 K": [0.003, 0.03, 0.29, 2.4], "900 K": [0.002, 0.02, 0.2, 1.7]}, "c": {"300 K": [0.0087, 0.087, 0.87, 8.5], "600 K": [0.0088, 0.088, 0.88, 8.8], "900 K": [0.009, 0.09, 0.9, 9.0]}}, "fermi_level_below_the_valence_band_top_eV": {"300 K": [-0.16, -0.1, -0.04, 0.04], "600 K": [-0.37, -0.25, -0.13, 0.0], "900 K": [-0.59, -0.41, -0.23, -0.04]}, "conductivity_mass_in_electron_masses": {"300 K": [5.7, 5.7, 5.7, 6.4], "600 K": [6.8, 6.8, 6.9, 7.2], "900 K": [7.4, 7.4, 7.4, 7.6]}, "seebeck_mass_in_electron_masses": {"300 K": [6.0, 6.0, 6.0, 5.8], "600 K": [5.2, 5.2, 5.2, 5.0], "900 K": [4.5, 4.5, 4.5, 4.3]}, "highest_power_factor_over_relaxation_time_1e10_W_per_m_K2_s": {"300 K": 9.5, "600 K": 17, "900 K": 21}, "doping_at_that_power_factor_per_cm3": {"300 K": 8e+20, "600 K": 1e+21, "900 K": 1e+21}, "seebeck_coefficient_at_that_power_factor_microvolt_per_K": {"300 K": 162, "600 K": 206, "900 K": 235}, "gap_of_these_bands_eV": 3.52}, "structure": {"cell": {"a": 5.604, "b": 12.122, "c": 3.564}, "sites": [["Ta", "4g", 0.1473, 0.1424, 0], ["O", "2a", 0, 0, 0], ["O", "4g", 0.1173, 0.7718, 0], ["O", "4h", 0.2363, 0.6179, 0.5]], "relaxed_in": "r²SCAN", "starting_structure": "a calculated one from the Alexandria database"}, "ground_state": {"method": "r²SCAN", "program": "dft", "energy_above_hull_meV_per_atom": 114, "magnetic_order": "none"}, "notes_on_the_results": {"notes": ["The holes are so heavy that they may hop rather than move in bands, which the calculation assumes.", "The bands have a gap of 3.52 eV, against a gap of 3.56 eV without spin–orbit coupling.", "The sums count the calculated bands' states within 1.2 eV of the band edges, with BoltzTraP2's limit on the Fermi function's argument (fd._FD_XMAX) set to 60. For the second set, our script finds the mean squared velocity at each energy in bins of 0.005 meV, on up to eight randomly shifted k-meshes.", "BoltzTraP2 interpolated the bands from 846 k-points that symmetry leaves distinct, and misses further points near the edges by about 1 meV. The crystal's lattice planes lie up to 12.1 Å apart, so each k-point near a band edge was put on a line of 16 across the zone, at right angles to those planes. As a check, the sums were repeated with lines of half as many, and with a Fourier series that is smoother from one line to the next, each time with other random shifts. That changes the given tables of Seebeck coefficients and conductivities by 3% or less, with a coefficient's size taken as at least 86 μV/K and at most 500.", "The values without an axis are for grains of all orientations side by side. It can conduct under 5% as well along a as it does at best, so the coefficient there is of little use.", "The highest power factor is sought among the dopings of 10¹⁷ to 10²¹ per cm³ that give the coefficient the carriers' own sign, and leave the Fermi level within 0.5 eV of the gap. At 600 and 900 K it is still rising at one of those limits.", "The remaining notes are on the crystal's structure and ground state.", "The crystal lies 114 meV per atom above another structure of this formula, one built by analogy with a form of Nb₂O₅, in space group C2/c.", "Another structure of this formula, one from the Materials Project in space group C2/m, lies 101 meV per atom below the crystal."]}, "run_times": {"this_property": ["r²SCAN+SOC single point with band energies, 3 runs (14 atoms, 48 k-points): from 18 s (bands at 42 k-points) to 66 s (bands at 111 k-points) on 16 vCPUs (Intel Xeon), summing to 1.7 min.", "r²SCAN+SOC single point with band energies, 3 runs (14 atoms, 48 k-points, bands at 226 k-points): 41 s to 3.6 min each on 16 vCPUs (Intel Xeon), summing to 5.7 min.", "BoltzTraP2, band interpolation and Boltzmann transport, 3 runs (14 atoms, 12 bands): from 14 s (453 irreducible k-points) to 29 s (846 irreducible k-points) on 4 vCPUs (AMD EPYC), summing to 66 s.", "Together these used 2.1 vCPU-hours."]}}